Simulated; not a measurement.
{"formula": "Ba3Ag4In2", "space_group": "C2/m", "property": "relaxed structure and formation energy", "method": {"name": "r²SCAN", "program": "dft", "known_error": "On alloys and other crystals with few anions or none in our tests, it missed measured formation enthalpies by 0.05 eV per atom and volumes by 1.5% on average. Its competing phases and elements may have used any of our builds. Put on one zero, their energies agreed within 0.13 meV per atom in nine of ten, but about one magnetic run in fifty ended in another state."}, "notes": ["A learned potential took the relaxation's first steps, and DFT finished it. No distortion of lower symmetry was looked for, except any that an order of spins or orbitals brings, so the crystal may be unstable against one.", "The hull is built from a list of measured and predicted phases of these elements, in the same method. Most of those were relaxed by a learned potential and then loosely by DFT, which in a few left the potential's cell as it was.", "In our tests the cohesive energies of 22 transition metals missed by 0.4 eV per atom on average, and a compound carries its elements' errors in proportion.", "The states at the Fermi level are averaged over about 0.1 eV.", "A label such as Ba1 counts that element's sites, in the structure's order.", "The formation energy is relative to bcc Ba, fcc Ag and tetragonal In.", "Our list of phases has no other structure of this formula, so none was compared."], "values": {"formation_energy_eV_per_atom": -0.344, "energy_above_hull_meV_per_atom": 69, "cohesive_energy_eV_per_atom": 2.83, "band_gap_eV": 0.0, "states_at_fermi_level_per_eV_per_atom": 0.65, "unenhanced_sommerfeld_coefficient_mJ_per_K2_per_mol_of_atoms": 1.53, "density_g_per_cm3": 6.43, "volume_Å3_per_atom": 30.79, "magnetic_order": "none", "dimensions_of_bonding": 3, "is_polar": false, "nearest_neighbours_Å": {"Ag–In": 2.81, "Ba–Ag": 3.39}, "neighbours": {"Ba1": "8 Ag (6 at 3.64 and 2 at 3.78 Å) and 4 In at 3.94 Å", "Ba2": "8 Ag at 3.39 to 3.75 Å, 4 In (2 at 3.59, 1 at 3.60 and 1 at 3.64 Å) and 1 Ba at 3.92 Å", "Ag1": "3 In (2 at 2.81 and 1 at 2.98 Å), 6 Ba at 3.54 to 3.78 Å and 1 Ag at 3.57 Å", "Ag2": "1 In at 2.92 Å, 2 Ag at 2.94 Å and 6 Ba (1 at 3.39, 2 at 3.44 and 3 at 3.64 Å)", "In": "4 Ag (2 at 2.81, 1 at 2.92 and 1 at 2.98 Å) and 6 Ba at 3.59 to 3.94 Å"}, "lowest_mixture_of_other_formulas": [{"formula": "BaAg2", "space_group": "P6/mmm", "share_of_atoms": 0.667, "formation_energy_eV_per_atom": -0.291, "structure_is_from": "the Materials Project"}, {"formula": "BaIn2", "space_group": "Imma", "share_of_atoms": 0.333, "formation_energy_eV_per_atom": -0.655, "structure_is_from": "the Materials Project"}], "energy_above_that_mixture_meV_per_atom": 69}, "structure": {"cell": {"a": 12.336, "b": 4.998, "c": 9.659, "beta": 111.46}, "sites": [["Ba", "2a", 0, 0, 0], ["Ba", "4i", 0.3661, 0, 0.3113], ["Ag", "4i", 0.1097, 0, 0.42], ["Ag", "4i", 0.2726, 0, 0.935], ["In", "4i", 0.3381, 0, 0.6739]], "relaxed_in": "r²SCAN", "before_relaxation": {"source": "a calculated one from the Alexandria database", "space_group": "C2/m", "cell": {"a": 12.271, "b": 5.074, "c": 9.672, "beta": 110.26}, "sites": [["Ba", "2a", 0, 0, 0], ["Ba", "4i", 0.3614, 0, 0.3108], ["Ag", "4i", 0.0976, 0, 0.421], ["Ag", "4i", 0.2742, 0, 0.9351], ["In", "4i", 0.3403, 0, 0.6729]]}}, "notes_on_the_results": {"notes": ["The BaAg₂ in the mixture lies 7 meV per atom below a measured form, which is in space group Imma (COD 2009180).", "No lower state came from starting with parallel spins."]}, "run_times": {"relaxation_and_ground_state": ["The learned potential PET-MAD, first guess at the structure, which DFT may not use (9 atoms): 9 s on 4 vCPUs (AMD EPYC).", "r²SCAN single point, 2 runs (9 atoms): 9 s (120 k-points, light settings) and 22 s (36 k-points, spin-polarised) on 4 vCPUs (AMD EPYC).", "r²SCAN single point, 3 runs (9 atoms): from 9 s (120 k-points, spin-polarised, light settings) to 12 s (375 k-points) on 16 vCPUs (AMD EPYC), summing to 31 s.", "r²SCAN relaxation (9 atoms, 144 k-points, 6 steps): 18 s on 16 vCPUs (AMD EPYC).", "r²SCAN single point with band energies (9 atoms, 192 k-points, bands at 229 k-points): 20 s on 16 vCPUs (AMD EPYC).", "Together these used 21 vCPU-minutes."]}}